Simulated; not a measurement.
{"formula": "TlCl", "space_group": "Pm-3m", "property": "an insulator's quasiparticle gap, as photoemission measures it", "method": {"name": "a repeat of G₀W₀, starting from the crystal as relaxed in r²SCAN+rVV10", "program": "VASP 6.6.1", "settings": {"start": "r²SCAN"}, "as_run": ["G₀W₀ was repeated only on a coarser k-mesh and with the smaller bases, with no estimate of the repeat's own error. The corrections for finer meshes and for the largest basis are our DFT code's in both results, and are unchecked."], "by_quantity": ["band gap, least direct gap: G₀W₀ from r²SCAN"], "the_first_calculation_in_general": "One step of many-body perturbation theory corrects a starting functional's band edges for screened exchange and correlation. Excitons, phonons and spin–orbit coupling, which usually lower absorption edges, are left out. Started from r²SCAN it averaged 0.1 eV above 24 simple solids' measured gaps, and started from HSE06 0.3, scattering by 0.2. From r²SCAN, shallow filled d levels left gaps too narrow, by 1.4 eV in CuCl and 0.5 in ZnO, probably partly because our basis is incomplete. Our DFT code calculates the quasiparticle levels. Our own scripts extrapolate them in plane waves and k-points, interpolate the corrections onto the crystal's denser bands, and for heavy atoms may estimate spin–orbit coupling from its effect in r²SCAN."}, "notes": ["VASP repeated G₀W₀ from r²SCAN on the ground state's structure, with its own PAW files, on 64 k-points. VASP also repeated the runs that extrapolate the basis, up to a cutoff of 400 eV in the screening, on a coarse mesh. The corrections for finer meshes and higher cutoffs are our DFT code's."], "caution": "Some of these results are doubtful; see the notes after them.", "structure": {"cell": {"a": 3.794}, "sites": [["Tl", "1a", 0, 0, 0], ["Cl", "1b", 0.5, 0.5, 0.5]], "relaxed_in": "r²SCAN+rVV10", "starting_structure": "a measured one from the Crystallography Open Database"}, "values": {"band_gap_by_G₀W₀_from_r²SCAN_in_eV": 3.7, "least_direct_gap_by_G₀W₀_from_r²SCAN_in_eV": 3.7, "excess_of_the_least_direct_gap_over_the_band_gap_by_G₀W₀_from_r²SCAN_in_eV": 0}, "notes_on_the_results": {"notes": ["Band gap by G₀W₀: 3.70 eV with VASP's runs in place of those of our DFT code, against 3.64 from our DFT code alone.", "G₀W₀ was repeated only on a coarser k-mesh and with the smaller bases, with no estimate of the repeat's own error. The corrections for finer meshes and for the largest basis are our DFT code's in both results, and are unchecked."]}, "run_times": {"this_calculation": ["VASP, G₀W₀@r²SCAN quasiparticle energies with their ground state, 4 runs (2 atoms): from 30 s (2×2×2 k-mesh, 144 bands, 100 eV screening cutoff) to 4.8 min (2×2×2 k-mesh, 1,008 bands, 400 eV screening cutoff) on 16 vCPUs, summing to 8.0 min."]}}